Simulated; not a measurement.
{"formula": "KCr2SnO8", "space_group": "P1", "property": "effective masses", "method": {"name": "r²SCAN+U without spin–orbit coupling or phonons, as the bare bands' conductivity masses, averaged over each edge's carriers at 300 K", "program": "The DFT code and BoltzTraP2 26.3.1"}, "notes": ["A carrier's mass is the harmonic mean over directions.", "The distance to the next band is the least at one k-point, among the states within 0.1 eV of the edge.", "The moments are held in their order, which a real crystal may have lost at 300 K. Another order, even of nearly the same energy, can halve or double a heavy mass.", "These masses can depend strongly on the U, and with the same U two codes differed by a quarter in one of our tests. Real carriers in such a crystal may hop as small polarons, which are left out.", "The remaining notes are on the crystal's structure and ground state.", "r²SCAN+U can choose the wrong magnetic order, or give one to a crystal that really has none.", "With a U, an order of the d orbitals can distort a crystal far more than it really does."], "caution": "Some of these results are doubtful; see the notes after them.", "values": {"electron_mass_mₑ": 12, "electron_masses_by_direction_mₑ": {"at 6° from the normal to the bc plane": 8.2, "at 14° from b": 12, "at 12° from the normal to the ab plane": 26}, "electron_density_of_states_mass_mₑ": 12, "effective_density_of_conduction_states_at_300_K_per_cm3": 1.1e+21, "distance_to_the_next_conduction_band_of_its_spin_eV": 0.01, "hole_mass_mₑ": 21, "hole_masses_by_direction_mₑ": {"at 16° from [111]": 15, "at 21° from [1−10]": 20, "at 7° from [01−1]": 40}, "hole_density_of_states_mass_mₑ": 14, "effective_density_of_valence_states_at_300_K_per_cm3": 1.3e+21, "distance_to_the_next_valence_band_of_its_spin_eV": 1.89}, "structure": {"cell": {"a": 5.16, "b": 5.247, "c": 7.671, "alpha": 88.41, "beta": 88.91, "gamma": 61.38}, "sites": [["K", "1a", 0, 0, 0], ["Cr", "1a", 0.3282, 0.3424, 0.2663], ["Cr", "1a", 0.6399, 0.6619, 0.7353], ["Sn", "1a", 0.9847, 0.9975, 0.5114], ["O", "1a", 0.0763, 0.6676, 0.333], ["O", "1a", 0.2513, 0.0843, 0.3386], ["O", "1a", 0.2939, 0.7164, 0.6768], ["O", "1a", 0.3239, 0.3473, 0.0594], ["O", "1a", 0.6432, 0.7129, 0.9403], ["O", "1a", 0.6637, 0.9397, 0.6226], ["O", "1a", 0.6649, 0.2687, 0.3281], ["O", "1a", 0.9041, 0.3268, 0.6715]], "relaxed_in": "r²SCAN+U (U = 1 eV on Cr)", "starting_structure": "a calculated one from the Alexandria database"}, "ground_state": {"method": "r²SCAN+U", "program": "dft", "energy_above_hull_meV_per_atom": 97, "magnetic_order": "antiferromagnetic"}, "notes_on_the_results": {"notes": ["The gap of these bands, 0.56 eV, is well under HSE06's, 1.85, but HSE06 can overstate the gaps of such compounds, so either may be the nearer.", "The real crystal may be a metal, without these band edges.", "The magnetic cell is twice as large as the crystal's primitive cell. That folds the bands, so the next band can be the same one, brought from another wavevector.", "The remaining notes are on the crystal's structure and ground state.", "The crystal's relaxation began in space group P-3 with 12 atoms in the primitive cell, and didn't keep that symmetry.", "In our tests on oxides of tetravalent or pentavalent Cr, so narrow a gap in r²SCAN with a U was typically a quarter of HSE06's. So it may be several times too narrow, though the only one that we could set against measurement was too wide."], "on_the_method": {"known_error": "We have no test on magnets or on bands as narrow as its electrons' and holes', whose masses depend strongly on the functional and the U, and whose real carriers often hop as small polarons."}}, "run_times": {"this_property": ["r²SCAN+U single point with band energies, 5 runs (24 atoms, 112 k-points, spin-polarised): from 40 s (bands at 2 k-points) to 5.2 min (bands at 320 k-points) on 16 vCPUs (Intel Xeon), summing to 14 min.", "BoltzTraP2, band interpolation and Boltzmann transport (24 atoms, 10 bands, 334 irreducible k-points): 5 s on 4 vCPUs (AMD EPYC).", "Together these used 3.8 vCPU-hours."]}}